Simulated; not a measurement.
{"formula": "BaWN3", "space_group": "P1", "property": "relaxed structure and formation energy", "method": {"name": "r²SCAN", "program": "our DFT code", "known_error": "On compounds other than oxides and halides in our tests, it missed measured formation enthalpies by 0.06 eV per atom and volumes by 1.6% on average. Its competing phases and elements may have used any of our builds. Put on one zero, their energies agreed within 0.13 meV per atom in nine of ten, but about one magnetic run in fifty ended in another state."}, "notes": ["The values with spin–orbit coupling rest on a further run, with no atom moved. All the others leave it out. In our tests on six compounds, our DFT code and VASP differed by 0.01 eV per atom on average in the coupling's effect on the formation energy.", "The hull is built from a list of measured and predicted phases of these elements, in the same method. Most of those were relaxed by a learned potential and then loosely by DFT, which in a few left the potential's cell as it was.", "In our tests the cohesive energies of 22 transition metals missed by 0.4 eV per atom on average, and a compound carries its elements' errors in proportion.", "A label such as Ba1 counts that element's sites, in the structure's order.", "The formation energy is relative to bcc Ba, bcc W and N₂ molecules.", "The gap in r²SCAN is typically 20 to 30% too narrow, by our tests.", "With spin–orbit coupling a gap in r²SCAN is usually too narrow, so it needn't be nearer the real one than the gap without."], "structure": {"cell": {"a": 5.654, "b": 6.469, "c": 6.652, "alpha": 61.06, "beta": 67.77, "gamma": 68.44}, "sites": [["Ba", "1a", 0, 0, 0], ["Ba", "1a", 0.3891, 0.6183, 0.5588], ["W", "1a", 0.3105, 0.2619, 0.2344], ["W", "1a", 0.7438, 0.0398, 0.5669], ["N", "1a", 0.0732, 0.098, 0.5161], ["N", "1a", 0.1754, 0.5461, 0.0348], ["N", "1a", 0.4619, 0.0434, 0.0788], ["N", "1a", 0.5478, 0.0792, 0.8487], ["N", "1a", 0.5794, 0.2886, 0.3204], ["N", "1a", 0.8224, 0.7574, 0.5423]], "relaxed_in": "r²SCAN", "before_relaxation": {"source": "a calculated one from the Alexandria database", "space_group": "P1", "cell": {"a": 5.71, "b": 6.549, "c": 6.695, "alpha": 61.87, "beta": 68.01, "gamma": 69.13}, "sites": [["Ba", "1a", 0, 0, 0], ["Ba", "1a", 0.3853, 0.6352, 0.5527], ["W", "1a", 0.3135, 0.2737, 0.2277], ["W", "1a", 0.7431, 0.0602, 0.5563], ["N", "1a", 0.0746, 0.1136, 0.5074], ["N", "1a", 0.1802, 0.5532, 0.0285], ["N", "1a", 0.4639, 0.0571, 0.0691], ["N", "1a", 0.5492, 0.0948, 0.8408], ["N", "1a", 0.5777, 0.3074, 0.3149], ["N", "1a", 0.816, 0.782, 0.5259]]}}, "values": {"formation_energy_eV_per_atom": -0.745, "energy_above_hull_meV_per_atom": 85, "cohesive_energy_eV_per_atom": 5.62, "band_gap_eV": 1.74, "gap_is_direct": false, "least_direct_gap_eV": 1.85, "density_g_per_cm3": 6.28, "volume_Å3_per_atom": 19.19, "magnetic_order": "none", "formation_energy_with_spin_orbit_eV_per_atom": -0.734, "band_gap_with_spin_orbit_eV": 1.59, "least_direct_gap_with_spin_orbit_eV": 1.72, "dimensions_of_bonding": 3, "is_polar": true, "nearest_neighbours_Å": {"N–N": 1.35, "W–N": 1.76, "Ba–N": 2.65}, "neighbours": {"Ba1": "8 N at 2.65 to 3.23 Å", "Ba2": "7 N at 2.79 to 3.04 Å [1 more N at 3.67 Å]", "W1 and W2": "4 N at 1.76 to 1.91 Å and 2 W at 3.38 to 3.49 Å [WN₄ tetrahedron, angles 103 to 122°]", "N1 and N5": "2 W at 1.90 to 1.91 Å (125 to 132° apart) and 2 Ba at 2.85 to 3.23 Å", "N2": "1 W at 1.76 Å and 2 Ba at 2.65 and 2.79 Å", "N3 and N4": "1 N at 1.35 Å, 1 W at 1.87 to 1.91 Å (N–N–W 132 to 162°) and 3 Ba at 2.81 to 3.04 Å", "N6": "1 W at 1.79 Å and 3 Ba (1 at 2.85, 1 at 3.02 and 1 at 3.07 Å)"}, "shortest_distances_of_other_pairs_Å": {"Ba–W": 3.52}, "lowest_mixture_of_other_formulas": [{"formula": "Ba2W2N5", "space_group": "C2/m", "share_of_atoms": 0.9, "formation_energy_eV_per_atom": -0.921, "structure_is_from": "Alexandria"}, {"formula": "N2", "space_group": "Pa-3", "share_of_atoms": 0.1, "formation_energy_eV_per_atom": -0.016, "structure_is_from": "the Materials Project"}], "energy_above_that_mixture_meV_per_atom": 85}, "notes_on_the_results": {"notes": ["DFT reaches this structure both by itself and after a learned potential has taken the relaxation's first steps. No distortion of lower symmetry was looked for, except any that an order of spins or orbitals brings, so the crystal may be unstable against one.", "Through its 8 N, Ba1 shares edges with 5 Ba and 3 W, and corners with 3 Ba and 4 W. Through its 7 N, Ba2 shares edges with 3 Ba and 3 W, and corners with 5 Ba and 3 W. Through its 4 N, W1 shares edges with 2 Ba, and corners with 5 Ba and 2 W (W–N–W 125 to 132°). Through its 4 N, W2 shares edges with 4 Ba, and corners with 2 Ba and 2 W (W–N–W 125 to 132°).", "Another structure of this formula, one from the Materials Project in space group P2_1/c, lies 48 meV per atom below the crystal. That structure has a formation energy of −0.793 eV per atom and 16.8 Å³ per atom, and is listed with 20 atoms in its primitive cell. On its own mesh of k-points, that structure's gap is 1.8 eV in r²SCAN.", "No moments survive from a start with parallel spins.", "The band gap is indirect, from the zone-boundary point k = (0.5, 0, 0) to a point near k = (0.14, 0.57, 0.43). The least direct gap lies at a point near k = (0.13, −0.04, 0.46). Here k is in the reciprocal axes of the conventional cell."]}, "run_times": {"relaxation_and_ground_state": ["The learned potential PET-MAD, first guess at the structure, which DFT may not use (10 atoms): 8 s on 4 vCPUs (AMD EPYC).", "Our DFT code, r²SCAN single point, 3 runs (10 atoms): from 12 s (36 k-points) to 23 s (48 k-points, spin-polarised) on 4 vCPUs (Intel Xeon), summing to 57 s.", "Our DFT code, r²SCAN single point (10 atoms, 216 k-points): 11 s on 16 vCPUs (Intel Xeon).", "Our DFT code, r²SCAN relaxation (10 atoms, 48 k-points, 9 steps): 17 s on 16 vCPUs (Intel Xeon).", "Our DFT code, r²SCAN relaxation (10 atoms, 36 k-points, 7 steps): 25 s on 4 vCPUs (Intel Xeon).", "Our DFT code, r²SCAN single point with band energies (10 atoms, 48 k-points, bands at 149 k-points): 9 s on 16 vCPUs (Intel Xeon).", "Our DFT code, r²SCAN single point with band energies, 2 runs (10 atoms, 48 k-points): 14 s (bands at 44 k-points) and 18 s (bands at 15 k-points) on 4 vCPUs (Intel Xeon).", "Our DFT code, r²SCAN+SOC single point with band energies, 2 runs (10 atoms, 36 k-points): 8 s (with a search for the band edges over many further k-points) and 13 s (bands at 15 k-points) on 16 vCPUs (Intel Xeon).", "Together these used 24 vCPU-minutes."]}}